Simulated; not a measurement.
{"formula": "Cu2VO3(AsO4)", "space_group": "Cm", "property": "lattice thermal conductivity", "of": {"temperature_K": 300}, "method": {"name": "harmonic phonons by finite displacements in r²SCAN", "program": "Our DFT code for the forces and phonopy 4.13 for the interpolation, with our own scripts for the force constants and sums", "known_error": "In our tests of r²SCAN, 11 of 136 crystals with a measured structure had an imaginary mode, and in 7 crystals whose lowest mode was at 20i to 73i cm⁻¹, VASP's lay within 9 cm⁻¹ of it."}, "notes": ["Wavevectors q are in the reciprocal axes of the conventional cell.", "The remaining notes are on the crystal's structure and ground state.", "r²SCAN can choose the wrong magnetic order, or give one to a crystal that really has none."], "caution": "Some of these results are doubtful; see the notes after them.", "values": {"conductivity_W_per_m_K": null}, "structure": {"cell": {"a": 7.316, "b": 8.199, "c": 4.986, "beta": 111.84}, "sites": [["Cu", "4b", 0, 0.184, 0], ["V", "2a", 0.3165, 0, 0.5581], ["As", "2a", 0.7281, 0, 0.3752], ["O", "2a", 0.1005, 0, 0.2468], ["O", "2a", 0.5118, 0, 0.4332], ["O", "2a", 0.9092, 0, 0.7094], ["O", "4b", 0.2277, 0.3289, 0.1892], ["O", "4b", 0.3279, 0.1642, 0.7586]], "relaxed_in": "r²SCAN", "starting_structure": "a calculated one from the Open Quantum Materials Database"}, "ground_state": {"method": "r²SCAN", "program": "our DFT code", "energy_above_hull_meV_per_atom": 10, "magnetic_order": "antiferromagnetic"}, "notes_on_the_results": {"notes": ["No conductivity was calculated, since the Boltzmann equation needs every phonon to be real.", "There are imaginary modes at 3 of the 6 wavevectors that were calculated. The lowest calculated mode is 54i cm⁻¹ at q = (0, 0, 1/2). It has 55% of its kinetic energy on Cu and 42% on O. O moves furthest. So the crystal would distort at 0 K, unless zero-point motion prevents it. Heat can make such a structure stable, which harmonic phonons can't show.", "The remaining notes are on the crystal's structure and ground state.", "The crystal's relaxation moved far from the starting structure.", "Without a U, the gap in r²SCAN of a compound with moments on an open d shell can be several times too narrow."]}, "run_times": {"this_property": ["Our DFT code, r²SCAN single point, 162 runs (spin-polarised): from 20 s (22 atoms, 96 k-points) to 1.9 min (44 atoms, 48 k-points) on 16 vCPUs (AMD EPYC), summing to 2.6 h.", "Our DFT code, PBEsol+U single point, 4 runs (22 atoms, spin-polarised): from 16 s (20 k-points, light settings) to 34 s (40 k-points) on 4 vCPUs (AMD EPYC), summing to 96 s.", "Our DFT code, PBEsol+U single point (22 atoms, 144 k-points, spin-polarised): 39 s on 16 vCPUs (AMD EPYC).", "Our DFT code, PBEsol+U search for the lowest filling of the orbitals, 2 runs (22 atoms, 12 k-points, spin-polarised, light settings): 14 to 33 s each on 4 vCPUs (AMD EPYC).", "Our DFT code, PBEsol+U relaxation (22 atoms, 40 k-points, spin-polarised, 9 steps): 30 s on 16 vCPUs (AMD EPYC).", "Our DFT code, PBEsol+U single point with band energies, 2 runs (22 atoms, 144 k-points, spin-polarised): 23 s (bands at 10 k-points) and 48 s (bands at 86 k-points) on 16 vCPUs (AMD EPYC).", "Our DFT code, PBEsol+U DFPT permittivity and Born charges with their ground state (22 atoms, 60 k-points, further k-points of its own for the field's response, spin-polarised): 75 s on 16 vCPUs (AMD EPYC).", "phonopy, phonon spectrum and thermal properties from given force constants (11 atoms): 4 s on 4 vCPUs (AMD EPYC).", "phonopy, phonon density of states from given force constants (11 atoms): 2 s on 4 vCPUs (AMD EPYC).", "Together these used 43 vCPU-hours."]}}